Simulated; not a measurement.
{"formula": "Cs2MgTe2", "space_group": "Ibam", "property": "relaxed structure and formation energy", "method": {"name": "r²SCAN+rVV10", "program": "dft", "known_error": "On compounds with a large volume per atom in our tests, it missed measured formation enthalpies by 0.06 eV per atom and volumes by 1.7% on average. Its competing phases and elements may have used any of our builds. Put on one zero, their energies agreed within 0.13 meV per atom in nine of ten, but about one magnetic run in fifty ended in another state."}, "notes": ["A learned potential took the relaxation's first steps, and DFT finished it. No distortion of lower symmetry was looked for, except any that an order of spins or orbitals brings, so the crystal may be unstable against one.", "The values with spin–orbit coupling rest on a further run, with no atom moved. All the others leave it out.", "The hull is built from a list of measured and predicted phases of these elements, in the same method. Most of those were relaxed by a learned potential and then loosely by DFT, which in a few left the potential's cell as it was.", "The formation energy is relative to bcc Cs, hcp Mg and trigonal Te.", "Our list of phases has no other structure of this formula, so none was compared.", "The gap in r²SCAN+rVV10 is typically 20 to 30% too narrow, by our tests."], "structure": {"cell": {"a": 7.98, "b": 15.29, "c": 7.247}, "sites": [["Cs", "8j", 0.1666, 0.3536, 0], ["Mg", "4a", 0, 0, 0.25], ["Te", "8j", 0.1868, 0.1018, 0]], "relaxed_in": "r²SCAN+rVV10", "before_relaxation": {"source": "a calculated one, made by putting other elements into a structure from the Materials Project or the Crystallography Open Database and relaxing it with the learned potential PET-OMat", "space_group": "Ibam", "cell": {"a": 8.141, "b": 15.491, "c": 7.378}, "sites": [["Cs", "8j", 0.17, 0.3546, 0], ["Mg", "4a", 0, 0, 0.25], ["Te", "8j", 0.1857, 0.1009, 0]]}}, "values": {"formation_energy_eV_per_atom": -1.29, "energy_above_hull_meV_per_atom": 0, "cohesive_energy_eV_per_atom": 2.97, "band_gap_eV": 2.77, "gap_is_direct": false, "least_direct_gap_eV": 3.02, "density_g_per_cm3": 4.1, "volume_Å3_per_atom": 44.21, "magnetic_order": "none", "formation_energy_with_spin_orbit_eV_per_atom": -1.284, "band_gap_with_spin_orbit_eV": 2.74, "least_direct_gap_with_spin_orbit_eV": 2.88, "dimensions_of_bonding": 3, "is_polar": false, "nearest_neighbours_Å": {"Mg–Te": 2.82, "Cs–Te": 3.85}, "neighbours": {"Cs": "6 Te at 3.85 to 4.21 Å and 2 Mg at 3.92 Å [CsTe₆ octahedron, angles 64 to 105°]", "Mg": "4 Te at 2.82 Å [MgTe₄ tetrahedron, angles 100 to 116°]", "Te": "2 Mg at 2.82 Å (80° apart) and 6 Cs at 3.85 to 4.21 Å"}, "shortest_distances_of_other_pairs_Å": {"Mg–Mg": 3.62}, "lowest_mixture_of_other_formulas": [{"formula": "Cs6MgTe4", "space_group": "P6_3mc", "share_of_atoms": 0.55, "formation_energy_eV_per_atom": -1.282, "structure_is_from": "Alexandria"}, {"formula": "Cs2Mg3Te4", "space_group": "Ibam", "share_of_atoms": 0.45, "formation_energy_eV_per_atom": -1.228, "structure_is_from": "OQMD"}], "energy_above_that_mixture_meV_per_atom": -32}, "notes_on_the_results": {"notes": ["Through its 4 Te, Mg shares edges with 2 Mg. That count leaves out Cs.", "The relaxed crystal is itself among the listed phases, one from Alexandria.", "No moments survive from a start with parallel spins.", "The band gap is indirect, from the zone-boundary point k = (0, 1, 0) to Γ. The least direct gap lies at Γ. Here k is in the reciprocal axes of the conventional cell."]}, "run_times": {"relaxation_and_ground_state": ["The learned potential PET-MAD, first guess at the structure, which DFT may not use (10 atoms): 12 s on 4 vCPUs (Intel Xeon).", "r²SCAN+rVV10 single point, 2 runs (10 atoms): 7 s (16 k-points) and 16 s (24 k-points, spin-polarised) on 4 vCPUs (Intel Xeon 6975P-C).", "r²SCAN+rVV10 relaxation, 2 runs (10 atoms): 16 s (96 k-points, 2 steps) and 34 s (24 k-points, 6 steps) on 4 vCPUs (AMD EPYC).", "r²SCAN+rVV10 single point with band energies, 2 runs (10 atoms, 24 k-points): 5 s (bands at 8 k-points) and 18 s (bands at 30 k-points) on 4 vCPUs.", "r²SCAN+rVV10+SOC single point with band energies (10 atoms, 16 k-points, bands at 8 k-points): 28 s on 4 vCPUs (Intel Xeon 6975P-C).", "Together these used 9.1 vCPU-minutes."]}}